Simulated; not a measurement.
{"material": "TiCr2", "space_group": "P6_3/mmc (194)", "method": "Plane-wave PAW DFT in our DFT code, on a perfect, fully ordered crystal, which may really be disordered, or stable only at another pressure or temperature. The main method, r²SCAN, relaxed it at 0 K within its space group, and searched its primitive cell for a lower electronic or magnetic state. Its Fermi surface is in r²SCAN, PBEsol, LAK (the meta-GGA of Lebeda, Aschebrock and Kümmel) and HSE06, all from that structure and any moments, with no further search. Spin–orbit coupling is left out unless it's named. The interpolated bands were cut into sheets at a row of energies, for a thermal mean at 295 K, and Chambers's formula was summed over the electrons' semiclassical orbits on them, without magnetic breakdown. Except in any section on phonons, the scattering isn't calculated. Every state is assumed to have either the same mean free path λ or the same relaxation time, whose size then cancels from the weak-field Hall coefficient. In r²SCAN and PBEsol the sheets are the program's coarser ones, since the run with the usual ones failed. The Hall tensors for assumed scattering in r²SCAN and PBEsol, at 295 K, and any bands' parts of them, come instead from further runs, in which our own code summed the weak-field limit of Chambers's formula over the sheets' triangles, with no orbits. Those sheets were cut at the usual accuracy.", "definitions": "The Hall tensor R is that of E = (R B) × J, and is negative for electrons. Its mean is a third of its trace. The Hall density is 1/|eR|, from that mean, and counts the carriers only for a single round pocket. ρλ is the resistivity times an equal path, and its mean is that of the mean conductivity. The Hall mobility is the size of the mean R over the mean resistivity, so in an anisotropic metal it mixes directions. It's left out where the anisotropy is extreme, or puts it above the mobility for every choice of axes. The ballistic conductance is per area of the named plane. x lies along a, y in the plane of a and b, and z at right angles to both.", "tests": "Our tests, as shares of a Hall tensor's largest component (or of 0.5e-10 m³/C, if that is more), for assumed scattering: in the main method, finer meshes and sheets moved about 4,000 metals' tensors at 0 K by a median 0.3%, about one in 100 by over 10%, and the worst by 56%. Our own sum over the triangles stands in for the orbits where the usual sheets failed, where ρλ differs over tenfold between directions, or where the tensors at 0 and 295 K lie very far apart. In PBEsol, VASP with BoltzTraP2 repeated 131 cells of up to 8 atoms within a median 2.5% for equal paths and 5% for equal times, though a tenth were over about 20% off, and the worst 73%. The finer settings moved the mean transverse magnetoresistance at 100 T nm by a median 0.3% of itself and up to 20%, where it's over 0.001%. HSE06's k-mesh is twice as coarse as the others', and neither it nor the phonons' meshes were tested.", "lab_check": "Our Hall coefficients missed their lab check, which was fixed beforehand for equal paths. In 15 nonmagnetic compounds at room temperature, two of them silicides and none an aluminide, the main method's differed from the measured ones by a median 59%, with one sign wrong, and 5 of 14 elements' signs were wrong too. For equal times the compounds' differed by 57%, with no sign wrong. With the phonons' own scattering they differed by 39%, with no sign wrong, in the 14 that gave a value. Most of the measurements are of films or were read off figures, and three doubtful ones were left out. Other studies of three of our worst misses, which we looked for only afterwards, differ from those used by up to tenfold and lie nearer to ours, so these figures may overstate our errors up to twofold.", "doubts": ["Some of these results are doubtful; see the notes after them."], "with_the_phonons'_scattering": "Its phonons weren't calculated, so its stability is unchecked too.", "Hall_coefficient_at_295_K_for_assumed_scattering_1e-10_m3_C": {"r²SCAN": {"equal_mean_free_paths": {"field along a": -2.38, "field along c": 4.03, "mean": -0.24}, "equal_relaxation_times": {"field along a": 0.801, "field along c": 4.86, "mean": 2.15}}, "PBEsol": {"equal_mean_free_paths": {"field along a": -2.15, "field along c": 4.46, "mean": 0.058}, "equal_relaxation_times": {"field along a": 0.853, "field along c": 4.92, "mean": 2.21}}, "LAK": {"equal_mean_free_paths": {"field along a": -2.54, "field along c": 3.77, "mean": -0.435}, "equal_relaxation_times": {"field along a": 0.767, "field along c": 4.94, "mean": 2.16}}, "HSE06": {"equal_mean_free_paths": {"field along a": -2.23, "field along c": 3.61, "mean": -0.279}, "equal_relaxation_times": {"field along a": 0.779, "field along c": 4.61, "mean": 2.06}}}, "its_mean_for_equal_paths": {"sign": "The methods disagree on its sign.", "range_across_methods_1e-10_m3_C": 0.493, "as_percent_of_their_mean_size": 190.0, "equal_times_give_the_opposite_sign_in": ["r²SCAN", "LAK", "HSE06"]}, "by_band_in_r²SCAN_for_equal_paths": {"about": "The bands near the Fermi level, upwards in energy, but for those with next to no part. Two that a screw axis sticks together on a face of the zone count as one.", "bands": [{"percent_of_the_conductivity": 0.0, "part_of_the_mean_Hall_coefficient_1e-10_m3_C": 0.006}, {"percent_of_the_conductivity": 0.1, "part_of_the_mean_Hall_coefficient_1e-10_m3_C": 0.02}, {"percent_of_the_conductivity": 15.5, "part_of_the_mean_Hall_coefficient_1e-10_m3_C": 1.14}, {"percent_of_the_conductivity": 26.7, "part_of_the_mean_Hall_coefficient_1e-10_m3_C": 0.678}, {"percent_of_the_conductivity": 44.5, "part_of_the_mean_Hall_coefficient_1e-10_m3_C": 0.872}, {"percent_of_the_conductivity": 13.1, "part_of_the_mean_Hall_coefficient_1e-10_m3_C": -2.96}]}, "magnetoresistance": {"about": "The rise of the resistivity in a field, in % and to no finer than 0.001, for equal paths. It depends only on the field times the path. A mean is over fields and currents along x, y and z. These values have no lab check.", "transverse_mean": {"r²SCAN": {"100 T nm": 2.1, "1000 T nm": 39.0}, "PBEsol": {"100 T nm": 2.1, "1000 T nm": 39.0}, "LAK": {"100 T nm": 2.0, "1000 T nm": 39.0}, "HSE06": {"100 T nm": 2.1, "1000 T nm": 41.0}}, "longitudinal_mean": {"r²SCAN": {"100 T nm": 0.69, "1000 T nm": 9.6}, "PBEsol": {"100 T nm": 0.72, "1000 T nm": 9.5}, "LAK": {"100 T nm": 0.63, "1000 T nm": 9.3}, "HSE06": {"100 T nm": 0.65, "1000 T nm": 9.0}}, "in_r²SCAN_at_100_T_nm": {"field along x": {"current along x": 0.74, "current along y": 1.4, "current along z": 4.3}, "field along y": {"current along x": 1.4, "current along y": 0.75, "current along z": 4.3}, "field along z": {"current along x": 0.54, "current along y": 0.54, "current along z": 0.58}}}, "Fermi_surface": {"r²SCAN": {"rho_lambda_1e-16_ohm_m2": {"along a": 15.7, "along c": 17.0, "mean": 16.1}, "mean_speed_1e5_m_s": 3.68, "ballistic_conductance_1e15_S_m2": {"(0001)": 0.416, "(10-10)": 0.461, "(11-20)": 0.464, "(10-11)": 0.466}}, "PBEsol": {"rho_lambda_1e-16_ohm_m2": {"along a": 15.4, "along c": 16.9, "mean": 15.9}, "mean_speed_1e5_m_s": 3.42, "ballistic_conductance_1e15_S_m2": {"(0001)": 0.421, "(10-10)": 0.467, "(11-20)": 0.472, "(10-11)": 0.473}}, "LAK": {"rho_lambda_1e-16_ohm_m2": {"along a": 15.9, "along c": 17.1, "mean": 16.3}, "mean_speed_1e5_m_s": 3.75, "ballistic_conductance_1e15_S_m2": {"(0001)": 0.413, "(10-10)": 0.456, "(11-20)": 0.457, "(10-11)": 0.46}}, "HSE06": {"rho_lambda_1e-16_ohm_m2": {"along a": 15.3, "along c": 18.3, "mean": 16.2}, "mean_speed_1e5_m_s": 4.68, "ballistic_conductance_1e15_S_m2": {"(0001)": 0.396, "(10-10)": 0.471, "(11-20)": 0.471, "(10-11)": 0.473}}}, "at_0_K": {"Hall_coefficient_1e-10_m3_C": {"r²SCAN": {"equal_mean_free_paths": {"field along a": -0.637, "field along c": 5.22, "mean": 1.32}, "equal_relaxation_times": {"field along a": 1.2, "field along c": 4.92, "mean": 2.44}}}, "largest_change_of_a_component_with_finer_meshes_and_sheets_in_r²SCAN": {"equal_mean_free_paths": {"1e-10_m3_C": 0.025, "percent_of_the_largest_component": 0.5}, "equal_relaxation_times": {"1e-10_m3_C": 0.012, "percent_of_the_largest_component": 0.2}}}, "copper_calculated_likewise": {"Hall_coefficient_at_295_K_1e-10_m3_C": {"with_the_phonons'_scattering": {"r²SCAN": -0.399, "PBEsol": -0.389, "RPBE": -0.477}, "equal_mean_free_paths": {"r²SCAN": -0.357, "PBEsol": -0.358, "LAK": -0.35, "HSE06": -0.375}, "equal_relaxation_times": {"r²SCAN": -0.452, "PBEsol": -0.453, "LAK": -0.444, "HSE06": -0.472}}, "transverse_magnetoresistance_at_100_T_nm_percent": {"r²SCAN": 0.027, "PBEsol": 0.027, "LAK": 0.027, "HSE06": 0.028}}, "structure_in_r²SCAN": {"conventional_cell": {"lengths_A": [4.8356, 4.8356, 15.6857], "angles_deg": [90.0, 90.0, 120.0]}, "primitive_vectors_A": [[4.8356, 0.0, 0.0], [-2.4178, 4.1878, 0.0], [0.0, 0.0, 15.6857]], "fractional_sites": [["Ti", 0.0, 0.0, 0.0947], ["Ti", 0.0, 0.0, 0.5947], ["Ti", 0.0, 0.0, 0.9053], ["Ti", 0.0, 0.0, 0.4053], ["Ti", 0.3333, 0.6667, 0.1564], ["Ti", 0.6667, 0.3333, 0.6564], ["Ti", 0.6667, 0.3333, 0.8436], ["Ti", 0.3333, 0.6667, 0.3436], ["Cr", 0.3333, 0.6667, 0.6235], ["Cr", 0.6667, 0.3333, 0.1235], ["Cr", 0.6667, 0.3333, 0.3765], ["Cr", 0.3333, 0.6667, 0.8765], ["Cr", 0.5, 0.0, 0.0], ["Cr", 0.0, 0.5, 0.0], ["Cr", 0.5, 0.5, 0.0], ["Cr", 0.5, 0.0, 0.5], ["Cr", 0.0, 0.5, 0.5], ["Cr", 0.5, 0.5, 0.5], ["Cr", 0.8365, 0.673, 0.25], ["Cr", 0.327, 0.1635, 0.25], ["Cr", 0.8365, 0.1635, 0.25], ["Cr", 0.1635, 0.327, 0.75], ["Cr", 0.673, 0.8365, 0.75], ["Cr", 0.1635, 0.8365, 0.75]]}, "notes_on_the_results": {"doubts": ["In HSE06 the program warned of a possible lower state, with a gap or unpaired spins, though true metals can get that warning too. None was searched for.", "The mean Hall coefficient's sign depends on the scattering: r²SCAN's for equal paths is the opposite of that for equal times, and so may be wrong.", "In r²SCAN its bands' parts of the mean Hall coefficient for equal paths nearly cancel, so unequal scattering could change even its sign."]}, "run_times": ["r²SCAN relaxation of the crystal, with a search for lower electronic states, in our DFT code (24 atoms): 371 s on 32 vCPUs (Intel Xeon).", "r²SCAN Fermi sheets at 295 K, with their orbits in a magnetic field, in our DFT code, in which at least one calculation stopped for want of memory: 167 s on 16 vCPUs (AMD EPYC).", "r²SCAN Fermi sheets at 295 K, with their orbits in a magnetic field, in our DFT code (24 atoms): 81 s on 16 vCPUs (AMD EPYC).", "r²SCAN Fermi sheets at 0 K, with their orbits in a magnetic field, in our DFT code, 2 runs (24 atoms): 113 to 370 s each on 16 vCPUs (Intel Xeon).", "PBEsol Fermi sheets at 295 K, with their orbits in a magnetic field, in our DFT code, in which at least one calculation stopped for want of memory: 109 s on 16 vCPUs (AMD EPYC 9R45).", "PBEsol Fermi sheets at 295 K, with their orbits in a magnetic field, in our DFT code (24 atoms): 136 s on 16 vCPUs (AMD EPYC).", "LAK Fermi sheets at 295 K, with their orbits in a magnetic field, in our DFT code (24 atoms): 456 s on 16 vCPUs (Intel Xeon).", "HSE06 Fermi sheets at 295 K, with their orbits in a magnetic field, in our DFT code (24 atoms): 574 s on 16 vCPUs (Intel Xeon).", "r²SCAN Fermi sheets at 295 K, for the sum over their triangles, in our DFT code (24 atoms): 926 s on 16 vCPUs (Intel Xeon).", "PBEsol Fermi sheets at 295 K, for the sum over their triangles, in our DFT code, 2 runs (24 atoms): 574 to 726 s each on 16 vCPUs (AMD EPYC, Intel Xeon)."]}